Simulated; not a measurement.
{"formula": "Ge2AsTe4", "space_group": "C2/m", "property": "surface energy and work function", "of": {"face": "(2 0 -1)", "termination": "Te, with Ge at 0.39 Å beneath it as cut"}, "method": {"name": "r²SCAN+rVV10 on a slab", "program": "dft", "known_error": "In our r²SCAN tests, work functions were 0.2 eV too low on average and up to 0.7 (37 faces of 16 crystals), and five elements' mean surface energies within 21% of measurement; compounds' are untested."}, "notes": ["The surface stress is rough: in our test on one face of a metal, it went from 0.8 to 1.9 N/m with the mesh and the thickness.", "The cut breaks 6.4 Ge–Te (3.03 Å) bonds per nm², for the two new faces together.", "The slab is bare and stoichiometric. A learned potential (PET-OMat) chose its cut and starting positions, from which r²SCAN+rVV10 relaxed it. A reconstruction may have been missed, and no other thickness was tried.", "The values leave out spin–orbit coupling."], "caution": "Some of these results are doubtful; see the notes after them.", "values": {"surface_energy_J_per_m2": 0.24, "work_function_eV": 4.77, "tensile_surface_stress_averaged_over_directions_N_per_m": 0.1, "outer_atoms_move_out_from_slab_middle_A": {"Te": 0.01}}, "structure": {"cell": {"a": 15.563, "b": 3.984, "c": 7.045, "beta": 116.33}, "sites": [["Ge", "4i", 0.2548, 0, 0.2811], ["As", "2a", 0, 0, 0], ["Te", "4i", 0.1231, 0, 0.4567], ["Te", "4i", 0.3758, 0, 0.0424]], "relaxed_in": "r²SCAN+rVV10", "starting_structure": "a calculated one from the Alexandria database", "slab": {"atoms": 21, "thickness_A": 18.8, "surface_cell": {"a": 3.98, "b": 8.09, "gamma": 75.8}}}, "ground_state": {"method": "r²SCAN+rVV10", "program": "dft", "energy_above_hull_meV_per_atom": 81, "magnetic_order": "none"}, "notes_on_the_results": {"notes": ["The atoms of so soft a crystal can stay where the learned potential left them, with forces under the limit, so the outer atoms' moves are unsure."]}, "run_times": {"this_property": ["The learned potential PET-OMat, first guess at the structure, which DFT may not use (7 atoms): 8 s on 4 vCPUs (Intel Xeon).", "The learned potential PET-OMat, screening and relaxations of candidate slabs, 3 runs (at most 112 atoms): from 42 s (1 face) to 4.3 min (16 faces) on 16 vCPUs, summing to 6.3 min.", "r²SCAN+rVV10 relaxation in a fixed cell, 4 runs (cell with vacuum): from 49 s (28 atoms, 30 k-points, 5 steps) to 72 s (21 atoms, 50 k-points, 8 steps) on 16 vCPUs (AMD EPYC), summing to 4.1 min.", "r²SCAN+rVV10 single point, 7 runs: from 21 s (7 atoms, 1,078 k-points) to 63 s (14 atoms, 560 k-points) on 16 vCPUs (AMD EPYC), summing to 5.2 min.", "Together these used 4.1 vCPU-hours.", "These runs were for 4 cuts of its faces together."]}}